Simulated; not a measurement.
{"property": "hyperfine couplings of a paramagnetic defect, as ESR and ENDOR would see them", "host": "α-Al₂O₃", "formula": "Al2O3", "defect": "Cr on a site of Al", "symbol": "Cr_Al", "charge": 0, "spin_S": "3/2", "method": "Every coupling is calculated by DFT, and not measured, in the plane-wave PAW program VASP 6.6.1 (a patched build), with the tensors as in Szász, Hornos, Marsman and Gali (Phys. Rev. B 88, 075202). Each is under its method's name: the screened hybrid HSE06; DD-PBE0, an unscreened hybrid with a share of 1/ε∞ = 0.322 of exact exchange (with ε∞ from r²SCAN in our DFT code); the meta-GGA r²SCAN; or the GGA PBEsol. With less exact exchange a trapped carrier tends to spread further. The cell has 190 sites, on r²SCAN's lattice from our DFT code, with the Γ point alone, a cutoff of 400 eV and the PAW files Al_GW, Cr_pv and O. The starting structure and the spin came from an earlier search over sites, shapes and spins, in r²SCAN and HSE06 in our DFT code. HSE06 relaxed it at that spin, aiming at forces under 0.05 eV/Å. Each method was then made self-consistent at that one structure and spin, from HSE06's orbitals. The contact term includes VASP's perturbative term for the core's polarisation at Cr and O, which VASP finds with a GGA's potential in every method. It leaves out the frozen core's polarisation at Al. No zero-field splitting is given, since this method can't give one for spins on heavier atoms or on separate anions. The calculation is scalar-relativistic, with no spin–orbit coupling, and so has no g shift and no orbital term. It has no vibrations either. Nuclear spins, moments and abundances are from EasySpin's table, after Stone (IAEA INDC(NDS)-0658 and 0650).", "lab_check": "For transition-metal guests' own nuclei, the method missed its check against 28 measured couplings: HSE06's median error in a coupling's size was 39%, with 8 within 30%. DD-PBE0's was 39%, r²SCAN's 51% and PBEsol's 48%. Even the 16 d³ and d⁵ ions of V to Fe, which have little orbital moment, were all too small in size in HSE06, by 30 to 57%. The 5 d⁷ and d⁸ ions of Co, Ni and Cu, whose orbital term is left out, were all too large, by 15 to 216%. For nuclei other than transition-metal guests' own, the method passed its check against 73 measured couplings of 45 centres: HSE06's median error in a coupling's size was 7%, with 65 within 30%. DD-PBE0's was 7%, r²SCAN's 10% and PBEsol's 19%. HSE06's median error in 16 measured quadrupole couplings' sizes was 8%, and 58 of 71 centres had the point group of their source's model. Signs weren't checked, and many of the measured values were read from abstracts or from others' tables. Another 8 measured centres have no finished calculation.", "known_error": "In tests in HSE06 on a few centres, the largest coupling of the atom with the most spin changed by up to 7% in a cell twice as large (5 centres, in SiC, AlN, Si₃N₄ and HfO₂), by up to 3% with a higher cutoff and finer grids (9 centres), and by under 1% when relaxed further (10). In the first two of those tests, weaker couplings changed by up to 11% and 6%. All of those were at the Γ point. For five more centres in smaller cells of InGaZnO₄, In₂O₃ and ZnO, three of them at a mean-value point, the higher cutoff and finer grids changed none by over 4%. In narrower gaps the spin reaches further, and the errors are larger: for Se⁺ in Si, in PBEsol, 512 sites on a mesh changed the nearest Si's coupling by about 20%, and a weaker one by over a factor of two. Each PAW file was tested on a few small radicals or free ions, against all-electron X2C in PySCF in the same functional, with the coupling's operator by our own code. Each isotope below has VASP's error in a for the worst test with s-like spin, and for the worst with pure p or d spin, whose a comes from polarisation alone, where there was such a test. Those errors are percentages of the all-electron HSE06 value, and a positive one lies on the side away from zero. With p or d spin, much of r²SCAN's and PBEsol's difference from HSE06 in a is this error in the core's treatment, so b and the atoms' spins compare the functionals more fairly. The field gradients weren't tested in that way. Quadrupole couplings of B, Zn, Ga, Ge and In may be somewhat off. Searching 47 defects again, with three times the random moves, found a state that was over 0.1 eV lower at 5 of their 154 stable charges (3%), all in oxides.", "definitions": "Couplings are for H = S·A·I, with the state's whole spin S, and include the sign of the isotope's magnetic moment. The isotropic part a is the contact term. The axial part b is half of the dipolar principal value of largest size, so an axial tensor has a + 2b along its axis and a − b across it. At g = 2, 28.0 MHz splits a line by 1 mT. Vzz is the electric field gradient's principal value of largest size, and η is |Vxx − Vyy|/|Vzz|. In the methods other than HSE06, b and Vzz are from the principal values whose axes lie nearest to HSE06's. An atom's spin is the net spin, in electrons, of all the space that is nearer to it than to any other atom, so a vacancy's is shared among its neighbours. The parts by angular momentum are those within its PAW sphere, which misses much of a diffuse orbital and can take in some of a neighbour's. Places are in Å from the defect's middle. They and the axes are in the Cartesian frame of the primitive cell below. A small v is a vacancy.", "notes": ["Spin lies in the d shell of Cr. Except in high-spin d⁵ and octahedral d³, the missing orbital term can change its couplings by up to a factor of three, or even their sign.", "The quadrupole coupling of Al may be somewhat too small, through its PAW file."], "structure_in_HSE06": {"in_words": "One Cr lies on a 6-fold site of Al, with 6 O at 1.94 to 1.99 Å.", "atoms_as_element_x_y_z_spin": ["Cr 0.00 0.00 0.00 2.82", "O -0.76 1.55 0.90 0.03", "O 1.72 -0.12 0.90 0.03", "O -0.96 -1.43 0.90 0.03", "O 0.76 -1.28 -1.32 0.01", "O 0.73 1.29 -1.32 0.01", "O -1.49 -0.01 -1.32 0.01"]}, "spin_on_all_atoms_by_element": {"HSE06": {"Al": 0.03, "Cr": 2.82, "O": 0.15}, "DD-PBE0": {"Al": 0.02, "Cr": 2.83, "O": 0.14}, "r²SCAN": {"Al": 0.03, "Cr": 2.78, "O": 0.19}, "PBEsol": {"Al": 0.04, "Cr": 2.74, "O": 0.22}}, "isotopes": {"⁵³Cr": {"I": "3/2", "γ/2π_MHz/T": -2.411, "Q_barn": -0.15, "natural_abundance_percent": 9.501, "tests_on_radicals": {"with pure d spin": {"all_electron_a_in_HSE06_MHz": 62.9, "VASP's_error_percent": {"HSE06": 1, "r²SCAN": 27, "PBEsol": 7}}}}, "²⁷Al": {"I": "5/2", "γ/2π_MHz/T": 11.103, "Q_barn": 0.1466, "natural_abundance_percent": 100.0, "tests_on_radicals": {"with s-like spin": {"all_electron_a_in_HSE06_MHz": 640, "VASP's_error_percent": {"HSE06": -1, "r²SCAN": -5, "PBEsol": 0}}, "with pure p spin": {"all_electron_a_in_HSE06_MHz": -118, "VASP's_error_percent": {"HSE06": 4, "r²SCAN": 11, "PBEsol": -4}}, "VASP's_error_in_b_in_HSE06_percent": 0}}, "¹⁷O": {"I": "5/2", "γ/2π_MHz/T": -5.774, "Q_barn": -0.0256, "natural_abundance_percent": 0.038, "tests_on_radicals": {"with s-like spin": {"all_electron_a_in_HSE06_MHz": -275, "VASP's_error_percent": {"HSE06": 3, "r²SCAN": 15, "PBEsol": 6}}, "with pure p spin": {"all_electron_a_in_HSE06_MHz": -58.8, "VASP's_error_percent": {"HSE06": 5, "r²SCAN": 69, "PBEsol": 19}}, "VASP's_error_in_b_in_HSE06_percent": 2}}}, "about_the_shells": "No symmetry was imposed on the runs. The approximate point group has those of the crystal's operations that keep the nearby atoms within 0.07 Å (0.2 Å in a flexible network, if its bonds match), and the main spins and their couplings within 15%, in HSE06 or on a mesh if one was run. Spins and tensors are averaged over it, since the supercell and its k-point often have less symmetry than the defect. Where they split like nuclei by more than that, the group found is too low. A shell is the nuclei of one element that lie about as far from the defect's middle and whose principal values match within about 5% of the largest, by symmetry or by chance. Its values are their mean, and its place, neighbours and axis are those of one of them. Only the defect's own atoms, those with the most spin and the most strongly coupled are given, and none that lies nearly as close to the defect's image in the next cell. The values are for one frozen structure, whose spin can be gathered on fewer atoms than ESR finds. A real centre that hops or tunnels between like distortions shows their average, and one on another of the host's sites may differ.", "approximate_point_group": "C3", "shells": [{"nucleus": "⁵³Cr", "count": 1, "role": "the defect's own and the one with the most spin in HSE06", "place_Å": "0.00 0.00 0.00", "neighbours": "6 O at 1.94 to 1.99 Å", "spin_on_each_atom": {"HSE06": 2.823, "DD-PBE0": 2.833, "r²SCAN": 2.781, "PBEsol": 2.74}, "spin_in_its_sphere_in_HSE06": {"s": 0.021, "p": 0.03, "d": 2.802}, "isotropic_a_MHz": {"HSE06": 29.9, "DD-PBE0": 31.0, "r²SCAN": 27.3, "PBEsol": 27.6}, "core's_part_of_a_in_HSE06_MHz": 54.4, "axial_b_MHz": {"HSE06": -0.29, "DD-PBE0": -0.31, "r²SCAN": -0.22, "PBEsol": -0.25}, "principal_values_in_HSE06_MHz": [30.2, 30.2, 29.3], "axis_of_b_in_HSE06": "0.00 0.00 1.00", "quadrupole_coupling_eQVzz/h_MHz": {"HSE06": -0.88, "DD-PBE0": -0.87, "r²SCAN": -1.17, "PBEsol": -0.8}, "η_in_HSE06": 0.0}, {"nucleus": "²⁷Al", "count": 3, "place_Å": "0.00 2.76 -0.44", "from_the_nearest_atom_with_the_most_spin_Å": 2.8, "neighbours": "6 O at 1.85 to 1.97 Å", "spin_on_each_atom": {"HSE06": 0.002, "DD-PBE0": 0.002, "r²SCAN": 0.002, "PBEsol": 0.003}, "spin_in_its_sphere_in_HSE06": {"s": 0.001}, "isotropic_a_MHz": {"HSE06": 3.38, "DD-PBE0": 3.14, "r²SCAN": 3.65, "PBEsol": 4.79}, "axial_b_MHz": {"HSE06": 0.91, "DD-PBE0": 0.91, "r²SCAN": 0.9, "PBEsol": 0.91}, "principal_values_in_HSE06_MHz": [5.2, 2.49, 2.45], "axis_of_b_in_HSE06": "0.00 0.99 -0.16", "quadrupole_coupling_eQVzz/h_MHz": {"HSE06": 1.62, "DD-PBE0": 1.65, "r²SCAN": 1.51, "PBEsol": 1.48}, "η_in_HSE06": 0.68}, {"nucleus": "¹⁷O", "count": 3, "place_Å": "-0.76 1.55 0.90", "from_the_nearest_atom_with_the_most_spin_Å": 1.94, "neighbours": "3 Al at 1.84 to 1.96 Å and 1 Cr at 1.94 Å", "spin_on_each_atom": {"HSE06": 0.033, "DD-PBE0": 0.031, "r²SCAN": 0.04, "PBEsol": 0.045}, "spin_in_its_sphere_in_HSE06": {"s": -0.001, "p": 0.006}, "isotropic_a_MHz": {"HSE06": 2.11, "DD-PBE0": 2.12, "r²SCAN": -0.15, "PBEsol": 2.23}, "core's_part_of_a_in_HSE06_MHz": 0.51, "axial_b_MHz": {"HSE06": 1.52, "DD-PBE0": 1.45, "r²SCAN": 1.43, "PBEsol": 1.75}, "principal_values_in_HSE06_MHz": [5.15, 1.18, -0.02], "axis_of_b_in_HSE06": "-0.36 0.92 0.13", "quadrupole_coupling_eQVzz/h_MHz": {"HSE06": 2.44, "DD-PBE0": 2.43, "r²SCAN": 2.34, "PBEsol": 2.32}, "η_in_HSE06": 0.57}, {"nucleus": "²⁷Al", "count": 3, "place_Å": "-2.39 1.38 1.73", "from_the_nearest_atom_with_the_most_spin_Å": 3.26, "neighbours": "6 O at 1.84 to 1.98 Å", "spin_on_each_atom": {"HSE06": 0.002, "DD-PBE0": 0.002, "r²SCAN": 0.003, "PBEsol": 0.003}, "spin_in_its_sphere_in_HSE06": {"s": 0.001, "p": 0.001, "d": 0.001}, "isotropic_a_MHz": {"HSE06": 2.85, "DD-PBE0": 2.64, "r²SCAN": 3.23, "PBEsol": 4.03}, "axial_b_MHz": {"HSE06": 0.69, "DD-PBE0": 0.69, "r²SCAN": 0.69, "PBEsol": 0.71}, "principal_values_in_HSE06_MHz": [4.22, 2.19, 2.12], "axis_of_b_in_HSE06": "0.78 -0.33 -0.53", "quadrupole_coupling_eQVzz/h_MHz": {"HSE06": 2.2, "DD-PBE0": 2.23, "r²SCAN": 2.09, "PBEsol": 2.08}, "η_in_HSE06": 0.58}, {"nucleus": "¹⁷O", "count": 3, "place_Å": "-1.49 -0.01 -1.32", "from_the_nearest_atom_with_the_most_spin_Å": 1.99, "neighbours": "3 Al at 1.85 to 1.99 Å and 1 Cr at 1.99 Å", "spin_on_each_atom": {"HSE06": 0.014, "DD-PBE0": 0.014, "r²SCAN": 0.019, "PBEsol": 0.021}, "spin_in_its_sphere_in_HSE06": {"s": -0.001, "p": -0.004}, "isotropic_a_MHz": {"HSE06": 1.42, "DD-PBE0": 1.56, "r²SCAN": -0.15, "PBEsol": 1.09}, "core's_part_of_a_in_HSE06_MHz": -0.14, "axial_b_MHz": {"HSE06": 1.12, "DD-PBE0": 1.06, "r²SCAN": 0.99, "PBEsol": 1.24}, "principal_values_in_HSE06_MHz": [3.66, 0.9, -0.29], "axis_of_b_in_HSE06": "0.46 0.22 0.86", "quadrupole_coupling_eQVzz/h_MHz": {"HSE06": 2.47, "DD-PBE0": 2.47, "r²SCAN": 2.35, "PBEsol": 2.34}, "η_in_HSE06": 0.42}, {"nucleus": "²⁷Al", "count": 3, "place_Å": "-0.01 2.75 2.21", "from_the_nearest_atom_with_the_most_spin_Å": 3.53, "neighbours": "6 O at 1.85 to 1.98 Å", "spin_on_each_atom": {"HSE06": 0.002, "DD-PBE0": 0.002, "r²SCAN": 0.003, "PBEsol": 0.003}, "spin_in_its_sphere_in_HSE06": {"s": 0.001, "p": 0.001}, "isotropic_a_MHz": {"HSE06": 2.25, "DD-PBE0": 2.05, "r²SCAN": 2.65, "PBEsol": 3.47}, "axial_b_MHz": {"HSE06": 0.59, "DD-PBE0": 0.58, "r²SCAN": 0.6, "PBEsol": 0.63}, "principal_values_in_HSE06_MHz": [3.43, 1.69, 1.65], "axis_of_b_in_HSE06": "0.07 0.78 0.62", "quadrupole_coupling_eQVzz/h_MHz": {"HSE06": 2.24, "DD-PBE0": 2.27, "r²SCAN": 2.13, "PBEsol": 2.12}, "η_in_HSE06": 0.82}, {"nucleus": "²⁷Al", "count": 3, "place_Å": "-2.39 1.38 -2.14", "from_the_nearest_atom_with_the_most_spin_Å": 3.49, "neighbours": "6 O at 1.85 to 1.97 Å", "spin_on_each_atom": {"HSE06": 0.002, "DD-PBE0": 0.001, "r²SCAN": 0.002, "PBEsol": 0.002}, "spin_in_its_sphere_in_HSE06": {"s": 0.001, "p": 0.001}, "isotropic_a_MHz": {"HSE06": 1.56, "DD-PBE0": 1.41, "r²SCAN": 1.88, "PBEsol": 2.42}, "axial_b_MHz": {"HSE06": 0.55, "DD-PBE0": 0.55, "r²SCAN": 0.56, "PBEsol": 0.57}, "principal_values_in_HSE06_MHz": [2.66, 1.03, 0.98], "axis_of_b_in_HSE06": "0.66 -0.42 0.62", "quadrupole_coupling_eQVzz/h_MHz": {"HSE06": 1.97, "DD-PBE0": 2.01, "r²SCAN": 1.87, "PBEsol": 1.86}, "η_in_HSE06": 0.21}, {"nucleus": "²⁷Al", "count": 1, "place_Å": "0.00 0.00 -2.64", "from_the_nearest_atom_with_the_most_spin_Å": 2.64, "neighbours": "6 O at 1.85 to 1.99 Å", "spin_on_each_atom": {"HSE06": 0.002, "DD-PBE0": 0.001, "r²SCAN": 0.002, "PBEsol": 0.004}, "isotropic_a_MHz": {"HSE06": 0.48, "DD-PBE0": 0.38, "r²SCAN": 0.54, "PBEsol": 1.23}, "axial_b_MHz": {"HSE06": 0.96, "DD-PBE0": 0.97, "r²SCAN": 0.94, "PBEsol": 0.95}, "principal_values_in_HSE06_MHz": [2.4, -0.48, -0.48], "axis_of_b_in_HSE06": "0.00 0.00 1.00", "quadrupole_coupling_eQVzz/h_MHz": {"HSE06": 2.84, "DD-PBE0": 2.87, "r²SCAN": 2.7, "PBEsol": 2.74}, "η_in_HSE06": 0.0}], "agreement_between_methods": {"about": "Each is against HSE06. The overlap is 1 − Σ|s − s′|/Σ(|s| + |s′|) over all atoms, and is 1 where their spins are the same. The counts and the mean are over the shells above that have a principal value of 5 MHz or more in HSE06, and the mean is of the changes' sizes, in the principal value whose axis lies nearest to that of HSE06's largest.", "DD-PBE0": {"overlap_of_the_atoms'_spins": 1.0, "shells_with_the_same_sign_of_a": "3 of 3", "same_strongest_shell": true, "mean_change_in_the_largest_principal_value_percent": 4}, "r²SCAN": {"overlap_of_the_atoms'_spins": 0.99, "shells_with_the_same_sign_of_a": "2 of 3", "same_strongest_shell": true, "mean_change_in_the_largest_principal_value_percent": 20}, "PBEsol": {"overlap_of_the_atoms'_spins": 0.97, "shells_with_the_same_sign_of_a": "3 of 3", "same_strongest_shell": true, "mean_change_in_the_largest_principal_value_percent": 15}}, "host_crystal": {"space_group": "R-3c", "primitive_cell_Å": ["-4.7596 0.0000 0.0000", "2.3798 -4.1219 0.0000", "-2.3798 1.3740 4.3321"], "supercell_matrix": [[-2, -3, -1], [0, 2, -1], [3, 0, -1]], "nearest_image_Å": 12.7}, "run_times": ["a rough start in PBEsol or PBEsol+U, an HSE06 relaxation, and the couplings in HSE06 and then in the three other methods, in VASP (190 atoms): 5,400 s on 16 vCPUs (AMD EPYC)."]}